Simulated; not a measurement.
{"material": "amorphous SiO₂/largely crystalline HfO₂ with an oxide layer of B", "family": "dipole layers between amorphous silica and largely crystalline hafnia", "design": {"dopant": "B", "codopant": null, "share": 50}, "added_cations_1e14_per_cm2": {"B": 7.26}, "method": "Learned potentials made this structure. NEP89 quenched the two films, and PET-MAD relaxed them, and then, with every mass set to 25 u, melted the middle of the stack at 5000 K, held it at 3200 K for 4.5 ps, cooled it to 1400 K in 9 ps and then to 100 K, and relaxed it. r²SCAN at 500 eV (PAW, Γ point, dipole correction) then relaxed it for up to 12 steps, towards 0.12 eV/Å. Atoms tagged 0 stayed where the potentials put them, and those tagged 2 moved as one body. A threshold shift is the vacuum step of a blank, which is the same stack with a layer of HfO₂, less this stack's.", "check_against_measurements": "This method missed its check: for six elements, differences between mean shifts were 0.32 V off, where 0.25 was allowed and predicting no change gives 0.44. That supports a large change's direction, and not its size. The other quantities are unchecked. No measured shift was compared for B.", "limits": "There is no silicon channel, gate metal or fixed charge, and the layer was put at the interface by hand. The potentials have no explicit long-range electrostatics. PET-MAD's energies favour large dipoles more than r²SCAN's do, so it probably exaggerates differences between layers. The slab's free faces can set its gap.", "note": "This is one small glass. Its step scatters by about 0.8 V from glass to glass, so only the mean of many is a prediction. A state's shares are as the DFT code divides it among the atoms, and another division would give other shares.", "caution": "Some of these results are doubtful; see the notes after them.", "zero_of_the_shifts": "The blank only adds HfO₂ to HfO₂, which should shift nothing, yet its vacuum step lies 0.26 ± 0.05 V from that of the stack with no layer, for an unknown cause. So the zero of these shifts is unsure by about that much, and those from the blank were mostly more negative than the measured ones. This layer's mean shift is negative from the blank and positive from the stack with no layer, so the calculation doesn't show which way it moves a threshold.", "threshold_shift_of_all_cells_V": {"mean": -0.07, "standard_error": 0.08, "cells": 127, "mean_from_the_stack_with_no_layer": 0.189}, "r2SCAN": {"vacuum_step_hafnia_less_silica_eV": -3.652, "slab_gap_eV": 1.928, "highest_filled_state_shares": {"O": 0.95, "Si": 0.05, "Hf": 0.0, "B": 0.0}, "lowest_empty_state_shares": {"O": 0.39, "Si": 0.0, "Hf": 0.6, "B": 0.01}, "threshold_shift_V": 2.108, "largest_force_left_eV_per_angstrom": 0.096, "dopants": {"B": {"effective_coordination_number": 2.94, "oxygen_bond_angstrom": 1.371, "share_of_its_oxygens_on_Si": 0.27, "share_of_its_oxygens_on_Hf": 0.73}}, "Si_O_Si_bridges": 43, "oxygens_on_one_Si": 12, "O_O_bonds": 0}, "structure_from_the_learned_potentials": {"cell_angstrom": [10.5, 10.5, 29.0], "elements": "O Si Si Si O O O Si O O O O O O O Si O O Si Si O O Si O O Si O O Si O Si O Si O Si O O O Si O O O O O Si Si O O O Si O O O O Si O O Si O O O O O Si O Si O Si Si Si O O O O O Hf O Hf O O Hf Hf Hf Hf Hf O O O Hf O O O O Hf O Hf O O O O O O O O O O O O O Hf O Hf Hf O Hf Hf O O O O Hf Hf O O O Hf O O Hf O Hf Hf Hf O O O Hf O O O O Hf O O O O O B O B B O B O B O B O O O B O O B", "tags": "11101010011010101100010010001110100001111110111101101010100001010011101011112111111121212122222122121222122212212221111121112221112222112212212111111111111111111111", "positions_angstrom": [[0.896, 6.712, 13.064], [6.585, 8.276, 10.648], [1.213, 8.069, 12.204], [6.634, 8.382, 7.638], [4.773, 10.28, 15.506], [3.826, 2.789, 8.953], [8.178, 7.687, 10.342], [9.465, 2.589, 8.405], [0.504, 2.255, 7.942], [10.019, 4.505, 12.991], [0.181, 8.29, 10.987], [0.215, 10.23, 7.899], [5.28, 9.274, 11.216], [9.564, 5.928, 6.218], [4.591, 1.815, 13.587], [0.152, 10.073, 6.264], [3.242, 0.046, 12.267], [5.857, 2.7, 10.883], [8.408, 1.641, 5.969], [4.251, 2.934, 7.413], [5.741, 6.997, 7.64], [4.171, 8.52, 13.653], [5.97, 5.375, 7.56], [7.142, 5.053, 6.497], [6.43, 5.046, 11.77], [5.689, 0.572, 6.231], [8.088, 7.968, 7.094], [10.138, 7.206, 8.528], [0.084, 1.868, 10.892], [2.078, 2.07, 13.672], [5.709, 5.473, 10.361], [8.391, 1.663, 7.603], [4.324, 3.169, 10.425], [6.766, 9.087, 9.08], [2.854, 0.858, 6.276], [1.548, 0.157, 5.604], [4.211, 0.313, 5.561], [1.203, 0.93, 10.149], [9.695, 7.33, 10.095], [4.601, 2.216, 16.224], [4.246, 4.787, 10.478], [8.755, 6.465, 13.787], [3.276, 2.541, 11.444], [4.683, 4.481, 7.114], [9.847, 4.451, 11.344], [3.965, 9.089, 12.122], [2.714, 8.141, 11.602], [9.332, 1.852, 9.851], [3.076, 2.492, 6.351], [6.982, 3.523, 11.743], [0.527, 3.461, 10.839], [6.43, 4.784, 8.996], [10.021, 5.857, 10.683], [9.149, 4.119, 8.009], [10.318, 5.926, 14.007], [2.651, 0.53, 7.887], [3.718, 6.166, 15.134], [9.586, 7.378, 6.995], [9.504, 0.503, 5.57], [8.792, 3.213, 5.57], [6.974, 1.133, 5.38], [5.596, 7.027, 10.254], [6.045, 9.573, 6.725], [5.1, 1.283, 14.983], [5.433, 1.809, 7.267], [8.686, 4.574, 6.515], [6.921, 7.882, 12.352], [7.284, 7.207, 13.734], [3.252, 1.571, 12.708], [1.196, 0.878, 8.52], [6.057, 6.264, 14.374], [10.424, 8.464, 6.098], [8.467, 2.359, 20.025], [1.465, 8.017, 19.84], [9.872, 1.839, 18.368], [6.767, 3.735, 19.433], [10.232, 1.343, 21.805], [3.196, 3.952, 19.376], [7.256, 8.389, 17.882], [10.042, 10.085, 15.017], [3.28, 7.797, 18.811], [10.319, 3.672, 19.321], [6.469, 9.327, 16.244], [6.707, 9.299, 19.565], [6.732, 5.122, 23.193], [2.729, 9.548, 17.792], [4.983, 9.074, 23.558], [8.78, 10.481, 19.515], [4.983, 7.706, 22.087], [0.614, 2.162, 15.924], [3.228, 3.871, 21.608], [6.732, 6.589, 21.799], [10.235, 3.871, 21.61], [10.231, 5.12, 23.196], [3.23, 1.342, 21.802], [1.966, 5.347, 16.418], [4.979, 3.824, 23.558], [1.484, 9.07, 23.559], [6.247, 5.388, 18.581], [10.231, 6.59, 21.803], [6.947, 2.492, 17.89], [1.484, 3.824, 23.57], [1.481, 1.013, 23.62], [8.482, 1.017, 23.619], [0.366, 9.965, 17.646], [8.478, 6.268, 23.617], [6.739, 3.869, 21.61], [4.983, 1.015, 23.612], [8.842, 2.175, 14.831], [4.982, 2.456, 22.086], [6.739, 9.119, 21.604], [9.704, 0.973, 16.367], [1.481, 7.705, 22.085], [1.481, 6.267, 23.617], [8.482, 7.707, 22.085], [0.307, 2.767, 14.017], [4.912, 3.023, 19.865], [0.087, 6.805, 15.582], [8.679, 4.866, 19.367], [6.01, 0.356, 18.546], [10.232, 10.367, 23.19], [10.216, 8.792, 19.304], [6.716, 1.227, 14.806], [1.565, 2.858, 19.958], [3.234, 6.591, 21.803], [6.734, 10.37, 23.189], [10.234, 9.12, 21.603], [4.952, 8.106, 16.845], [7.875, 6.476, 18.376], [8.433, 7.872, 19.972], [1.481, 2.458, 22.094], [8.484, 2.46, 22.092], [3.231, 10.367, 23.189], [8.487, 3.825, 23.569], [8.421, 3.762, 11.07], [7.37, 8.41, 14.872], [3.231, 5.119, 23.194], [6.735, 1.341, 21.8], [5.065, 8.18, 19.821], [4.984, 6.267, 23.62], [8.485, 9.074, 23.56], [3.565, 8.284, 15.478], [3.231, 9.119, 21.602], [5.171, 4.34, 15.42], [3.307, 5.85, 19.269], [7.715, 0.444, 16.97], [0.959, 4.654, 18.054], [1.606, 9.693, 17.088], [10.23, 1.602, 12.43], [4.436, 3.561, 16.252], [9.692, 6.776, 16.604], [2.411, 7.16, 17.03], [7.603, 2.115, 14.241], [1.733, 9.476, 15.67], [5.002, 5.64, 14.938], [9.915, 7.392, 17.854], [9.026, 1.296, 19.317], [1.065, 9.193, 13.405], [0.834, 4.718, 14.856], [8.541, 6.05, 16.575], [0.707, 9.564, 14.63], [7.247, 2.899, 13.206], [3.466, 4.051, 17.144], [6.85, 1.161, 17.803]]}, "structure_after_r2SCAN": {"cell_angstrom": [10.5, 10.5, 29.0], "elements": "O Si Si Si O O O Si O O O O O O O Si O O Si Si O O Si O O Si O O Si O Si O Si O Si O O O Si O O O O O Si Si O O O Si O O O O Si O O Si O O O O O Si O Si O Si Si Si O O O O O Hf O Hf O O Hf Hf Hf Hf Hf O O O Hf O O O O Hf O Hf O O O O O O O O O O O O O Hf O Hf Hf O Hf Hf O O O O Hf Hf O O O Hf O O Hf O Hf Hf Hf O O O Hf O O O O Hf O O O O O B O B B O B O B O B O O O B O O B", "tags": "11101010011010101100010010001110100001111110111101101010100001010011101011112111111121212122222122121222122212212221111121112221112222112212212111111111111111111111", "positions_angstrom": [[1.176, 6.812, 12.93], [6.736, 8.352, 10.641], [1.419, 8.198, 12.105], [6.634, 8.382, 7.638], [4.975, 10.399, 15.418], [3.826, 2.789, 8.953], [8.344, 7.908, 10.377], [9.465, 2.589, 8.405], [0.504, 2.255, 7.942], [10.152, 4.645, 12.968], [0.379, 8.393, 10.897], [0.215, 10.23, 7.899], [5.502, 9.381, 11.244], [9.564, 5.928, 6.218], [4.748, 2.03, 13.589], [0.152, 10.073, 6.264], [3.502, 0.131, 12.359], [5.922, 2.734, 10.852], [8.408, 1.641, 5.969], [4.251, 2.934, 7.413], [5.741, 6.997, 7.64], [4.382, 8.536, 13.605], [5.97, 5.375, 7.56], [7.142, 5.053, 6.497], [6.47, 5.041, 11.799], [5.689, 0.572, 6.231], [8.088, 7.968, 7.094], [10.138, 7.206, 8.528], [0.143, 1.939, 10.871], [2.212, 2.066, 13.684], [5.773, 5.502, 10.378], [8.391, 1.663, 7.603], [4.383, 3.213, 10.387], [6.766, 9.087, 9.08], [2.854, 0.858, 6.276], [1.548, 0.157, 5.604], [4.211, 0.313, 5.561], [1.237, 0.967, 10.152], [9.814, 7.444, 10.086], [4.962, 2.33, 16.206], [4.3, 4.832, 10.47], [9.096, 6.706, 13.822], [3.354, 2.61, 11.449], [4.683, 4.481, 7.114], [9.927, 4.55, 11.316], [4.179, 9.176, 12.106], [2.92, 8.302, 11.524], [9.355, 1.906, 9.88], [3.076, 2.492, 6.351], [7.065, 3.542, 11.704], [0.595, 3.538, 10.826], [6.43, 4.784, 8.996], [10.084, 5.982, 10.728], [9.149, 4.119, 8.009], [10.624, 6.068, 13.915], [2.651, 0.53, 7.887], [4.1, 6.292, 15.129], [9.586, 7.378, 6.995], [9.504, 0.503, 5.57], [8.792, 3.213, 5.57], [6.974, 1.133, 5.38], [5.76, 7.061, 10.342], [6.045, 9.573, 6.725], [5.321, 1.401, 14.912], [5.433, 1.809, 7.267], [8.686, 4.574, 6.515], [7.121, 7.97, 12.379], [7.59, 7.369, 13.742], [3.414, 1.666, 12.719], [1.196, 0.878, 8.52], [6.447, 6.39, 14.444], [10.424, 8.464, 6.098], [8.96, 2.749, 19.94], [1.998, 8.408, 19.742], [10.349, 2.19, 18.286], [7.282, 4.14, 19.343], [10.766, 1.798, 21.714], [3.716, 4.298, 19.267], [7.675, 8.754, 17.785], [10.325, 10.254, 15.031], [3.847, 8.1, 18.627], [10.806, 4.04, 19.21], [6.803, 9.641, 16.158], [7.209, 9.696, 19.474], [7.266, 5.577, 23.102], [3.166, 9.799, 17.567], [5.517, 9.529, 23.467], [9.262, 10.859, 19.432], [5.517, 8.161, 21.996], [0.829, 2.442, 15.847], [3.762, 4.326, 21.516], [7.266, 7.044, 21.708], [10.769, 4.326, 21.52], [10.765, 5.575, 23.105], [3.764, 1.797, 21.711], [2.345, 5.588, 16.229], [5.513, 4.279, 23.467], [2.018, 9.525, 23.468], [6.737, 5.777, 18.49], [10.765, 7.045, 21.712], [7.365, 2.869, 17.818], [2.018, 4.278, 23.479], [2.015, 1.468, 23.529], [9.016, 1.472, 23.528], [0.833, 10.322, 17.564], [9.012, 6.723, 23.526], [7.273, 4.324, 21.519], [5.517, 1.47, 23.521], [9.049, 2.265, 14.762], [5.516, 2.91, 21.996], [7.273, 9.574, 21.513], [10.025, 1.191, 16.344], [2.015, 8.16, 21.994], [2.015, 6.722, 23.526], [9.016, 8.162, 21.994], [0.484, 2.915, 13.913], [5.436, 3.425, 19.809], [0.576, 7.0, 15.5], [9.175, 5.253, 19.286], [6.402, 0.77, 18.576], [10.766, 10.822, 23.1], [10.755, 9.148, 19.2], [6.94, 1.181, 14.719], [2.065, 3.282, 19.879], [3.768, 7.046, 21.712], [7.268, 10.825, 23.098], [10.768, 9.574, 21.512], [5.306, 8.364, 16.881], [8.361, 6.868, 18.298], [8.952, 8.273, 19.876], [2.015, 2.913, 22.003], [9.018, 2.914, 22.001], [3.765, 10.822, 23.098], [9.021, 4.28, 23.478], [8.501, 3.868, 11.055], [7.644, 8.601, 14.865], [3.765, 5.574, 23.103], [7.27, 1.796, 21.709], [5.581, 8.556, 19.761], [5.518, 6.722, 23.529], [9.019, 9.528, 23.47], [3.893, 8.493, 15.461], [3.765, 9.574, 21.511], [5.53, 4.435, 15.36], [3.818, 6.19, 19.167], [8.03, 0.774, 16.934], [1.373, 4.99, 17.908], [2.014, 9.976, 16.923], [10.332, 1.698, 12.424], [4.793, 3.685, 16.212], [10.198, 7.064, 16.537], [2.794, 7.379, 16.948], [7.832, 2.121, 14.16], [2.058, 9.7, 15.524], [5.374, 5.755, 14.933], [10.41, 7.77, 17.742], [9.51, 1.672, 19.24], [1.205, 9.299, 13.321], [1.146, 4.881, 14.726], [9.045, 6.335, 16.546], [0.961, 9.732, 14.55], [7.397, 2.868, 13.138], [3.841, 4.222, 17.086], [7.214, 1.536, 17.767]]}, "notes_on_the_results": {"known_limit": "The melt's height was fixed by an assumed volume for each oxide, mostly near its crystal's, so the added thickness largely repeats that input, and says little about which volumes suit a glass. Also, the blank's own HfO₂ opens about two Si–O–Si bridges a cell, and leaves about four more oxygens on one Si, so a gain in bridges against the blank needn't mean that a layer makes any. "}, "run_times": ["melt and quench of 2 cells with the learned potential PET-MAD, 64 runs (164 atoms): 2,351 to 4,803 s each on 4 vCPUs (AMD EPYC, Intel Xeon).", "r²SCAN relaxation, 128 runs (164 atoms): 96 to 655 s each on 16 vCPUs (AMD EPYC, Intel Xeon).", "HSE06 single point, 4 runs (164 atoms): 414 to 902 s each on 16 vCPUs (AMD EPYC, Intel Xeon)."]}